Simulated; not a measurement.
{"formula": "Co2NbTe3", "space_group": "P2_1/m", "property": "orbital make-up of the electronic states", "method": {"name": "r²SCAN+rVV10, with Löwdin's projections of the states", "program": "our DFT code", "known_error": "In our tests on 61 crystals, our DFT code and VASP agreed within 0.05 eV on a centre and 1 point on a share nine times in ten, but another choice of orbitals often changes a share by 10 to 60% of itself, and typically moves a centre by 0.1 eV, or by 0.3 for an early metal's d and 0.7 for a metal's p."}, "notes": ["Our DFT code projects the states on free atoms' orbitals, made orthogonal by Löwdin's method, and our own script averages over energy, so counts and shares are approximate.", "A shell's centre is the mean energy of the middle 80% of its filled states, over all its element's atoms, and its marks are the means around their 10% and 90% points. Its count includes its share of the bonds, so a formally empty shell has one too.", "Energies are from the Fermi level, and states are counted down to −12 eV, or −17 for Nb 4d, Te 5s and Te 5p. A shell may have gaps between its marks, so its centre is a mean and needn't be a level. Weight in a distant band can pull a mark far out, and the centre too.", "Densities of states are of both spins, and are converged to about 5%, except beside narrow peaks and in dips. Those at the Fermi level are averaged over about 0.1 eV, so beside a steep edge they take in its tail.", "The rest of the states lies in shells that aren't named, such as most elements' outer s, or in no orbital, as between the atoms. Most metals' empty p shells aren't projected on, so their neighbours' counts and shares take in part of that weight.", "These states are calculated without spin–orbit coupling, which would split Te 5p.", "The remaining notes are on the crystal's structure and ground state.", "r²SCAN+rVV10 can give a metal moments that are too large, or that the real one lacks, and can choose the wrong order.", "r²SCAN puts the magnetic metals Cr, Fe and Co too low in energy beside many of their compounds, so this crystal's energy above the hull may be too high."], "caution": "The crystal's structure or ground state is in some doubt; see the notes after the results.", "structure": {"cell": {"a": 7.565, "b": 3.751, "c": 10.252, "beta": 108.47}, "sites": [["Co", "2e", 0.0297, 0.25, 0.4285], ["Co", "2e", 0.587, 0.25, 0.0819], ["Nb", "2e", 0.2043, 0.25, 0.6988], ["Te", "2e", 0.5806, 0.25, 0.8301], ["Te", "2e", 0.7311, 0.25, 0.5016], ["Te", "2e", 0.9468, 0.25, 0.1653]], "relaxed_in": "r²SCAN+rVV10", "starting_structure": "a calculated one from the Alexandria database"}, "values": {"filled_shells": {"Co 3d": {"electrons_per_atom": 7.9, "centre_eV": -2.24, "lower_mark_eV": -4.2, "upper_mark_eV": -0.7}, "Nb 4d": {"electrons_per_atom": 4.4, "centre_eV": -2.81, "lower_mark_eV": -6.9, "upper_mark_eV": -0.7}, "Te 5s": {"electrons_per_atom": 1.8, "centre_eV": -11.77, "lower_mark_eV": -12.6, "upper_mark_eV": -7.2}, "Te 5p": {"electrons_per_atom": 4.3, "centre_eV": -3.52, "lower_mark_eV": -5.6, "upper_mark_eV": -1.1}}, "states_at_the_fermi_level_per_eV_per_atom": 0.27, "mean_states_per_eV_per_atom_in_ranges_from_the_fermi_level": {"−1.5 to 0 eV": 0.92, "−0.3 to 0 eV": 0.37, "0 to 0.3 eV": 0.32, "0 to 1.5 eV": 0.6}, "shares_at_the_fermi_level_percent": {"Co 3d": 51, "Te 5p": 24, "Nb 4d": 19, "Te 5s": 1, "the rest": 5}, "states_at_the_fermi_level_per_eV_per_atom_of_its_element": {"Co 3d": 0.41, "Nb 4d": 0.32, "Te 5s": 0.004, "Te 5p": 0.13}}, "ground_state": {"method": "r²SCAN+rVV10", "program": "our DFT code", "energy_above_hull_meV_per_atom": 62, "magnetic_order": "antiferromagnetic", "kind_of_order_is_decided_in_this_method": false}, "notes_on_the_results": {"notes": ["Within 1.5 eV of the Fermi level the density of states, per eV and atom and averaged over about 0.1 eV, is highest (1.34) at the lower end of that range. Within 1.5 eV of the Fermi level it is lowest (0.26) at +0.05 eV.", "The remaining notes are on the crystal's structure and ground state.", "The magnetic order is undecided, since the lowest states are too close to rank with confidence."]}, "run_times": {"this_property": ["Our DFT code, r²SCAN+rVV10 single point with density of states (24 atoms, 120 k-points, 630-point k-mesh for the density of states, spin-polarised): 5.6 min on 16 vCPUs (AMD EPYC)."]}}